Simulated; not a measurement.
{"formula": "HfZrMnCo", "space_group": "P4mm", "property": "relaxed structure and formation energy", "method": {"name": "r²SCAN", "program": "dft", "known_error": "On magnetic metals in our tests, it missed measured formation enthalpies by 0.08 eV per atom and volumes by 2% on average. Its competing phases and elements may have used any of our builds. Put on one zero, their energies agreed within 0.13 meV per atom in nine of ten, but about one magnetic run in fifty ended in another state."}, "notes": ["A learned potential took the relaxation's first steps, and DFT finished it. No distortion of lower symmetry was looked for, except any that an order of spins or orbitals brings, so the crystal may be unstable against one.", "The values with spin–orbit coupling rest on a further run, with no atom moved and the spins started along c. All the others leave it out.", "The hull is built from a list of measured and predicted phases of these elements, in the same method. Most of those were relaxed by a learned potential and then loosely by DFT, which in a few left the potential's cell as it was.", "In our tests the cohesive energies of 22 transition metals missed by 0.4 eV per atom on average, and a compound carries its elements' errors in proportion.", "The states at the Fermi level are averaged over about 0.1 eV.", "Our list of phases has no other structure of this formula, so none was compared.", "r²SCAN puts the magnetic metals Cr, Fe and Co too low in energy beside many of their compounds, so one that has been made can seem unstable, most of all where that element is among its competing phases. In our tests, the formation energies of CoSb, Co₂P, Zr₂Co, HfCo₂, FeGe, FeSi and Cr₃Si lay about 0.1 to 0.2 eV per atom above measured ones, but those of Pt's alloys with Cr or Fe (CrPt₃, FePt, FePt₃ and Fe₃Pt) lay about as far below.", "r²SCAN can give a metal moments that are too large, or that the real one lacks, and can choose the wrong order."], "caution": "Some of these results are doubtful; see the notes after them.", "values": {"formation_energy_eV_per_atom": -0.177, "energy_above_hull_meV_per_atom": 94, "cohesive_energy_eV_per_atom": 5.18, "band_gap_eV": 0.0, "states_at_fermi_level_per_eV_per_atom": 0.73, "unenhanced_sommerfeld_coefficient_mJ_per_K2_per_mol_of_atoms": 1.72, "density_g_per_cm3": 9.28, "volume_Å3_per_atom": 17.16, "magnetic_order": "antiferromagnetic", "kind_of_order_is_decided_in_this_method": false, "net_moment_μB_per_formula_unit": 0.0, "formation_energy_with_spin_orbit_eV_per_atom": -0.182, "band_gap_with_spin_orbit_eV": 0.0, "states_at_fermi_level_with_spin_orbit_per_eV_per_atom": 0.72, "dimensions_of_bonding": 3, "is_polar": true, "nearest_neighbours_Å": {"Hf–Co": 2.72, "Zr–Co": 2.81, "Hf–Mn": 2.84}, "neighbours": {"Hf": "4 Co at 2.72 Å, 4 Mn at 2.84 Å, 4 Hf at 3.17 Å and 2 Zr at 3.24 and 3.61 Å", "Zr": "4 Co at 2.81 Å, 4 Mn at 2.91 Å, 4 Zr at 3.17 Å and 2 Hf at 3.24 and 3.61 Å", "Mn": "4 Hf at 2.84 Å, 4 Zr at 2.91 Å and 4 Mn at 3.17 Å", "Co": "4 Hf at 2.72 Å, 4 Zr at 2.81 Å and 4 Co at 3.17 Å"}, "shortest_distances_of_other_pairs_Å": {"Mn–Co": 3.29}, "lowest_mixture_of_other_formulas": [{"formula": "HfCo", "space_group": "Pm-3m", "share_of_atoms": 0.5, "formation_energy_eV_per_atom": -0.412, "structure_is_from": "the Materials Project"}, {"formula": "ZrMn2", "space_group": "P6_3/mmc", "share_of_atoms": 0.375, "formation_energy_eV_per_atom": -0.171, "structure_is_from": "the Materials Project"}, {"formula": "Zr", "share_of_atoms": 0.125}], "energy_above_that_mixture_meV_per_atom": 94}, "structure": {"cell": {"a": 3.165, "c": 6.851}, "sites": [["Hf", "1a", 0, 0, 0], ["Zr", "1a", 0, 0, 0.5271], ["Mn", "1b", 0.5, 0.5, 0.2552], ["Co", "1b", 0.5, 0.5, 0.7746]], "relaxed_in": "r²SCAN", "before_relaxation": {"source": "a calculated one from the Alexandria database", "space_group": "P4mm", "cell": {"a": 3.175, "c": 6.285}, "sites": [["Hf", "1a", 0, 0, 0], ["Zr", "1a", 0, 0, 0.4946], ["Mn", "1b", 0.5, 0.5, 0.2453], ["Co", "1b", 0.5, 0.5, 0.7522]]}}, "notes_on_the_results": {"notes": ["The formation energy is relative to hcp Hf, ω-Zr (lower in r²SCAN than its usual form), antiferromagnetic δ-Mn (lower in r²SCAN than its usual form) and ferromagnetic fcc Co (lower in r²SCAN than its usual form).", "The magnetic order is undecided, since the lowest states are too close to rank with confidence."]}, "run_times": {"relaxation_and_ground_state": ["The learned potential PET-OMat, first guess at the structure, which DFT may not use (4 atoms): 10 s on 4 vCPUs (AMD EPYC).", "r²SCAN single point, 3 runs (4 atoms, spin-polarised): from 31 s (576 k-points, light settings) to 64 s (150 k-points) on 4 vCPUs (AMD EPYC), summing to 2.1 min.", "r²SCAN relaxation, 3 runs (4 atoms, spin-polarised): from 22 s (576 k-points, 6 steps) to 31 s (512 k-points, 7 steps) on 4 vCPUs (AMD EPYC), summing to 79 s.", "r²SCAN relaxation, 6 runs (spin-polarised): from 13 s (8 atoms, 288 k-points, 5 steps) to 48 s (4 atoms, 3,468 k-points, 7 steps) on 16 vCPUs (AMD EPYC), summing to 2.8 min.", "r²SCAN single point, 25 runs (light settings): from 7 s (4 atoms, 648 k-points) to 48 s (8 atoms, 360 k-points, spin-polarised) on 4 vCPUs (AMD EPYC), summing to 11 min.", "r²SCAN single point, 3 runs (spin-polarised): from 16 s (16 atoms, 144 k-points, light settings) to 30 s (8 atoms, 1,734 k-points) on 16 vCPUs (AMD EPYC), summing to 74 s.", "r²SCAN single point with band energies (8 atoms, 1,734 k-points, bands at 169 k-points, spin-polarised): 40 s on 16 vCPUs (AMD EPYC).", "r²SCAN single point with density of states (8 atoms, 243 k-points, 1,944-point k-mesh for the density of states, spin-polarised): 22 s on 16 vCPUs (AMD EPYC).", "r²SCAN+SOC single point with density of states (8 atoms, 243 k-points, 1,944-point k-mesh for the density of states): 24 s on 16 vCPUs (AMD EPYC).", "Together these used 2.4 vCPU-hours."]}}